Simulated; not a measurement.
{"formula": "C7H15N3O5", "space_group": "P2_1", "property": "relaxed structure and formation energy", "method": {"name": "r²SCAN+rVV10", "program": "dft", "known_error": "On molecular and organic crystals with hydrogen in our tests, none with a Hubbard U, it put 14 formation energies 0.1 eV per atom below their measured enthalpies, and made volumes 5% too small, on average. Its competing phases and elements may have used any of our builds. Put on one zero, their energies agreed within 0.13 meV per atom in nine of ten, but about one magnetic run in fifty ended in another state."}, "notes": ["The hull is built from a list of measured and predicted phases of these elements, in the same method. Most of those were relaxed by a learned potential and then loosely by DFT, which in a few left the potential's cell as it was.", "The formation energy leaves out zero-point energy, which matters with so much hydrogen, and in our tests those of compounds rich in N–H bonds lay 0.06 to 0.19 eV per atom below their measured enthalpies.", "The cohesive energy is relative to free atoms, and not to free molecules.", "An organic compound can lie far above the hull and still keep, since its bonds change only over high barriers.", "The groups are judged by their atoms' distances, and leave out bonds to metals.", "A label such as C1 counts that element's sites, in the structure's order.", "The formation energy is relative to graphite, H₂ molecules, O₂ molecules and N₂ molecules.", "Our list of phases has no other structure of this formula, so none was compared.", "In a crystal of molecules, the gap in r²SCAN+rVV10 was typically 35 to 45% narrower than by G₀W₀ in our tests."], "structure": {"cell": {"a": 7.623, "b": 5.313, "c": 12.057, "beta": 103.03}, "sites": [["C", "2a", 0.0959, 0.005, 0.2519], ["C", "2a", 0.2148, 0.0154, 0.7307], ["C", "2a", 0.2273, 0.1981, 0.9155], ["C", "2a", 0.2523, 0.1873, 0.2853], ["C", "2a", 0.3025, 0.4107, 0.9982], ["C", "2a", 0.3258, 0, 0.642], ["C", "2a", 0.3394, 0.2308, 0.1852], ["H", "2a", -0.011, 0.3934, 0.4856], ["H", "2a", -0.0007, 0.0797, 0.1788], ["H", "2a", 0.0291, 0.9791, 0.3222], ["H", "2a", 0.0757, 0.0587, 0.6877], ["H", "2a", 0.1226, 0.4429, 0.1065], ["H", "2a", 0.1433, 0.8233, 0.2277], ["H", "2a", 0.1653, 0.5432, 0.5291], ["H", "2a", 0.2078, 0.3646, 0.3151], ["H", "2a", 0.2152, 0.8277, 0.7678], ["H", "2a", 0.2535, 0.5914, 0.96], ["H", "2a", 0.3301, 0.0182, 0.4461], ["H", "2a", 0.3776, 0.3235, 0.8055], ["H", "2a", 0.4491, 0.4131, 0.0129], ["H", "2a", 0.4493, 0.9226, 0.3537], ["H", "2a", 0.4892, 0.2052, 0.4134], ["O", "2a", 0.1186, 0.0429, 0.9371], ["O", "2a", 0.1196, 0.3763, 0.5048], ["O", "2a", 0.2652, 0.8531, 0.5583], ["O", "2a", 0.471, 0.1157, 0.6543], ["O", "2a", 0.4813, 0.1247, 0.1796], ["N", "2a", 0.2494, 0.3849, 0.1046], ["N", "2a", 0.2847, 0.1958, 0.8188], ["N", "2a", 0.3885, 0.0792, 0.3806]], "relaxed_in": "r²SCAN+rVV10", "before_relaxation": {"source": "a measured one from the Crystallography Open Database", "space_group": "P2_1", "cell": {"a": 7.775, "b": 5.375, "c": 12.149, "beta": 102.84}, "sites": [["C", "2a", 0.1011, 0, 0.2533], ["C", "2a", 0.2209, 0.0164, 0.7322], ["C", "2a", 0.2264, 0.198, 0.9146], ["C", "2a", 0.2517, 0.1854, 0.2841], ["C", "2a", 0.2979, 0.4079, 0.9973], ["C", "2a", 0.33, 0.0067, 0.643], ["C", "2a", 0.3357, 0.227, 0.1833], ["H", "2a", 0.005, 0.4095, 0.4823], ["H", "2a", 0.015, 0.0685, 0.189], ["H", "2a", 0.048, 0.9705, 0.3178], ["H", "2a", 0.103, 0.0505, 0.6942], ["H", "2a", 0.139, 0.4185, 0.104], ["H", "2a", 0.144, 0.8435, 0.2347], ["H", "2a", 0.163, 0.5335, 0.5246], ["H", "2a", 0.204, 0.3395, 0.3035], ["H", "2a", 0.227, 0.8515, 0.7641], ["H", "2a", 0.248, 0.5635, 0.9603], ["H", "2a", 0.344, 0.0285, 0.4356], ["H", "2a", 0.371, 0.3045, 0.8135], ["H", "2a", 0.423, 0.4125, 0.01], ["H", "2a", 0.442, 0.9545, 0.3588], ["H", "2a", 0.471, 0.1915, 0.4019], ["O", "2a", 0.1162, 0.0474, 0.933], ["O", "2a", 0.1192, 0.391, 0.5026], ["O", "2a", 0.2708, 0.8636, 0.5595], ["O", "2a", 0.4714, 0.123, 0.6562], ["O", "2a", 0.4746, 0.1231, 0.177], ["N", "2a", 0.2451, 0.3781, 0.1037], ["N", "2a", 0.289, 0.1948, 0.8204], ["N", "2a", 0.3884, 0.0834, 0.3787]]}}, "values": {"formation_energy_eV_per_atom": -0.534, "energy_above_hull_meV_per_atom": 109, "cohesive_energy_eV_per_atom": 4.45, "band_gap_eV": 5.41, "gap_is_direct": true, "least_direct_gap_eV": 5.41, "density_g_per_cm3": 1.54, "volume_Å3_per_atom": 7.93, "magnetic_order": "none", "covalent_groups_of_non_metals_per_formula_unit": {"C7H13N3O4": 1, "H2O": 1}, "dimensions_of_bonding": 0, "is_polar": true, "nearest_neighbours_Å": {"H–O": 0.97, "H–N": 1.02, "C–H": 1.09, "C–O": 1.23}, "neighbours": {"C1": "3 H at 1.09 Å and 1 C at 1.52 Å", "C2 and C5": "2 H at 1.09 Å (107° apart), 1 N at 1.44 Å and 1 C at 1.51 to 1.53 Å (N–C–C 112 to 113°)", "C3 and C7": "1 O at 1.23 to 1.24 Å, 1 N at 1.34 Å (O–C–N 123 to 124°) and 1 C at 1.52 to 1.53 Å", "C4": "1 H at 1.09 Å, 1 N at 1.48 Å and 2 C at 1.52 Å", "C6": "2 O at 1.25 and 1.28 Å (123° apart) and 1 C at 1.51 Å", "H1 and H7": "1 O at 0.97 Å, facing 1 O at 1.82 to 1.90 Å (O–H···O 168 to 172°)", "H2, H3, H4, H6, H8, H9, H10 and H13": "1 C at 1.09 Å", "H5, H11, H12, H14 and H15": "1 N at 1.02 to 1.04 Å, facing 1 O at 1.75 to 1.99 Å (N–H···O 156 to 166°)", "O1, O3, O4 and O5": "1 C at 1.23 to 1.28 Å", "O2": "2 H at 0.97 Å (105° apart)", "N1 and N2": "1 H at 1.02 Å and 2 C at 1.34 to 1.44 Å (C–N–C 120 to 121°)", "N3": "3 H (1 at 1.03 and 2 at 1.04 Å) and 1 C at 1.48 Å"}, "lowest_mixture_of_other_formulas": [{"formula": "(NH4)2CO3·H2O", "space_group": "Pnma", "share_of_atoms": 0.567, "formation_energy_eV_per_atom": -0.855, "structure_is_from": "OQMD"}, {"formula": "NH3·H2O", "space_group": "Pbca", "share_of_atoms": 0.233, "formation_energy_eV_per_atom": -0.675}, {"formula": "C", "share_of_atoms": 0.2}], "energy_above_that_mixture_meV_per_atom": 109}, "measured": ["Measured at 100 K: a = 7.775 Å, b = 5.375 Å, c = 12.149 Å and β = 102.84° (Journal of the American Chemical Society, 2008; COD 4107430). The relaxed volume is 3.9% smaller. In the measured cell, the relaxed fractional coordinates put every atom but H within 0.08 Å of its measured place, and every H within 0.22 Å. A measured place of H is often rough, above all where it was found with X-rays, which hardly see H and put it too near the atom that it is bonded to."], "notes_on_the_results": {"notes": ["DFT reaches this structure both by itself and after a learned potential has taken the relaxation's first steps. No distortion of lower symmetry was looked for, except any that an order of spins or orbitals brings, so the crystal may be unstable against one.", "The strongest bonds, judged by their lengths, form separate C₇H₁₃O₄N₃ and H₂O groups, and the shortest contact between those is H–O at 1.75 Å. That joins two of one kind of part, and not parts of different kinds. Between atoms other than H it is O–N at 2.76 Å.", "No moments survive from a start with parallel spins.", "The band gap is direct, at Γ."]}, "run_times": {"relaxation_and_ground_state": ["The learned potential PET-MAD, first guess at the structure, which DFT may not use (60 atoms): 45 s on 4 vCPUs (AMD EPYC).", "r²SCAN+rVV10 single point, 2 runs (60 atoms, 18 k-points, spin-polarised): 17 to 20 s each on 16 vCPUs.", "r²SCAN+rVV10 relaxation, 3 runs (60 atoms): from 19 s (12 k-points, 10 steps) to 33 s (18 k-points, 13 steps) on 16 vCPUs (AMD EPYC), summing to 73 s.", "r²SCAN+rVV10 single point with band energies, 2 runs (60 atoms, 18 k-points): 11 s (bands at 7 k-points) and 30 s (bands at 72 k-points) on 16 vCPUs (AMD EPYC).", "Together these used 43 vCPU-minutes."]}}